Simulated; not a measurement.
{"formula": "HfTi3As4", "space_group": "P3m1", "property": "relaxed structure and formation energy", "method": {"name": "r²SCAN", "program": "dft", "known_error": "On compounds other than oxides and halides in our tests, it missed measured formation enthalpies by 0.06 eV per atom and volumes by 1.6% on average. Its competing phases and elements may have used any of our builds. Put on one zero, their energies agreed within 0.13 meV per atom in nine of ten, but about one magnetic run in fifty ended in another state."}, "notes": ["A learned potential took the relaxation's first steps, and DFT finished it. No distortion of lower symmetry was looked for, except any that an order of spins or orbitals brings, so the crystal may be unstable against one.", "The values with spin–orbit coupling rest on a further run, with no atom moved. All the others leave it out.", "The hull is built from a list of measured and predicted phases of these elements, in the same method. Most of those were relaxed by a learned potential and then loosely by DFT, which in a few left the potential's cell as it was.", "In our tests the cohesive energies of 22 transition metals missed by 0.4 eV per atom on average, and a compound carries its elements' errors in proportion.", "The states at the Fermi level are averaged over about 0.1 eV.", "A label such as Ti1 counts that element's sites, in the structure's order.", "The formation energy is relative to hcp Hf, ω-Ti (lower in r²SCAN than its usual form) and black As (not its usual form).", "Our list of phases has no other structure of this formula, so none was compared."], "structure": {"cell": {"a": 3.685, "c": 12.187}, "sites": [["Hf", "1a", 0, 0, 0], ["Ti", "1a", 0, 0, 0.2703], ["Ti", "1b", "1/3", "2/3", 0.4983], ["Ti", "1b", "1/3", "2/3", 0.7582], ["As", "1a", 0, 0, 0.6281], ["As", "1b", "1/3", "2/3", 0.14], ["As", "1c", "2/3", "1/3", 0.3843], ["As", "1c", "2/3", "1/3", 0.8712]], "relaxed_in": "r²SCAN", "before_relaxation": {"source": "a calculated one from the Open Quantum Materials Database", "space_group": "P3m1", "cell": {"a": 3.687, "c": 12.233}, "sites": [["Hf", "1a", 0, 0, 0], ["Ti", "1a", 0, 0, 0.2712], ["Ti", "1b", "1/3", "2/3", 0.4983], ["Ti", "1b", "1/3", "2/3", 0.7581], ["As", "1a", 0, 0, 0.6282], ["As", "1b", "1/3", "2/3", 0.1412], ["As", "1c", "2/3", "1/3", 0.3849], ["As", "1c", "2/3", "1/3", 0.8704]]}}, "values": {"formation_energy_eV_per_atom": -1.081, "energy_above_hull_meV_per_atom": 2, "cohesive_energy_eV_per_atom": 5.07, "band_gap_eV": 0.0, "states_at_fermi_level_per_eV_per_atom": 0.43, "unenhanced_sommerfeld_coefficient_mJ_per_K2_per_mol_of_atoms": 1.02, "density_g_per_cm3": 7.2, "volume_Å3_per_atom": 17.92, "magnetic_order": "none", "formation_energy_with_spin_orbit_eV_per_atom": -1.081, "band_gap_with_spin_orbit_eV": 0.0, "states_at_fermi_level_with_spin_orbit_per_eV_per_atom": 0.43, "dimensions_of_bonding": 3, "is_polar": true, "nearest_neighbours_Å": {"Ti–As": 2.53, "Hf–As": 2.64}, "neighbours": {"Hf": "6 As (3 at 2.64 and 3 at 2.73 Å), 4 Ti (1 at 3.29 and 3 at 3.63 Å) and 6 Hf at 3.69 Å [HfAs₆ octahedron, angles 85 to 93°]", "Ti1": "6 As (3 at 2.54 and 3 at 2.66 Å), 1 Hf at 3.29 Å and 3 Ti at 3.50 Å [TiAs₆ octahedron]", "Ti2": "6 As (3 at 2.54 and 3 at 2.65 Å) and 4 Ti (1 at 3.17 and 3 at 3.50 Å) [TiAs₆ octahedron]", "Ti3": "6 As (3 at 2.53 and 3 at 2.65 Å), 1 Ti at 3.17 Å and 3 Hf at 3.63 Å [TiAs₆ octahedron]", "As1": "6 Ti at 2.65 Å", "As2": "3 Ti at 2.66 Å and 3 Hf at 2.73 Å", "As3": "6 Ti at 2.54 Å", "As4": "3 Ti at 2.53 Å and 3 Hf at 2.64 Å"}, "lowest_mixture_of_other_formulas": [{"formula": "TiAs", "space_group": "P6_3/mmc", "share_of_atoms": 0.5, "formation_energy_eV_per_atom": -1.06, "structure_is_from": "the Materials Project"}, {"formula": "HfTiAs2", "space_group": "P6_3mc", "share_of_atoms": 0.5, "formation_energy_eV_per_atom": -1.106, "structure_is_from": "OQMD"}], "energy_above_that_mixture_meV_per_atom": 2}, "notes_on_the_results": {"notes": ["Through its 6 As, Hf shares a face with 1 Ti, edges with 6 Hf and 3 Ti, and corners with 9 Ti. Through its 6 As, Ti1 shares a face with 1 Hf, edges with 9 Ti, and corners with 6 Hf and 3 Ti (Ti–As–Ti 180°). Through its 6 As, Ti2 shares a face with 1 Ti, edges with 9 Ti, and corners with 9 Ti (Ti–As–Ti 133 to 180°). Through its 6 As, Ti3 shares a face with 1 Ti, edges with 3 Hf and 6 Ti, and corners with 3 Hf and 6 Ti (Ti–As–Ti 133°).", "The relaxed crystal is itself among the listed phases, one from OQMD.", "No lower state came from starting with parallel or opposed spins."]}, "run_times": {"relaxation_and_ground_state": ["The learned potential PET-MAD, first guess at the structure, which DFT may not use (8 atoms): 15 s on 4 vCPUs (Intel Xeon).", "r²SCAN single point, 10 runs (8 atoms): from 11 s (225 k-points, light settings) to 23 s (784 k-points) on 4 vCPUs (AMD EPYC), summing to 2.7 min.", "r²SCAN single point, 2 runs (16 atoms, 144 k-points, spin-polarised, light settings): 15 to 25 s each on 16 vCPUs (AMD EPYC).", "r²SCAN relaxation (8 atoms, 300 k-points, 4 steps): 18 s on 4 vCPUs (AMD EPYC).", "r²SCAN single point with band energies (8 atoms, 432 k-points, bands at 182 k-points): 14 s on 16 vCPUs (AMD EPYC).", "r²SCAN single point with density of states (8 atoms, 144 k-points, 1,152-point k-mesh for the density of states): 19 s on 4 vCPUs (AMD EPYC).", "r²SCAN+SOC single point with density of states (8 atoms, 144 k-points, 1,152-point k-mesh for the density of states): 24 s on 16 vCPUs (AMD EPYC).", "Together these used 35 vCPU-minutes."]}}